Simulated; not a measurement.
{"formula": "Y2Te3", "space_group": "R-3m", "property": "point defect", "of": {"defect": "interstitial H"}, "method": {"name": "r²SCAN+rVV10 supercell at one k-point, searched from several starting structures in PBEsol, corrected for its size, and set against HSE06's band edges", "program": "VASP 6.6.1, with our DFT code for the band edges and the permittivity, and pydefect 0.10.1 for the correction", "known_error": "Hydrogen's levels were 0.07 eV from measured ones on average in eight semiconductors; formation energies were 0.5 eV off for Schottky and Frenkel pairs, nearly all in halides, and a like calculation of neutral oxygen vacancies was 0.8 eV off."}, "notes": ["Charges from +1 to −1 were calculated, in a supercell of 50 atoms whose images lie 11.5 Å apart. There, at one mean-value k-point, away from Γ, VASP relaxed 13 defect structures with PBEsol, and then, with r²SCAN+rVV10, the best at each charge that the defect held. A relaxation stops, often at its first step in the second functional, once it is predicted to gain under 4 meV more in the first or 8 meV in the second, and that gain is counted. One that runs out of steps may have up to 50 meV left. The size correction (after Kumagai and Oba) uses a static permittivity of 7.7 to 17.2 by axis.", "H₂ is taken as no richer than at 1000 K and 1 bar, and all else is at 0 K.", "Only its likeliest places were calculated, so a lower one may have been missed. Only the nearest neighbours are listed, so longer bonds may be left out.", "The remaining notes are on the crystal's structure and ground state.", "The gap in r²SCAN+rVV10 is typically 20 to 30% too narrow, by our tests.", "With spin–orbit coupling a gap in r²SCAN+rVV10 is usually too narrow, so it needn't be nearer the real one than the gap without."], "caution": "The crystal's structure or ground state is in some doubt; see the notes after the results.", "structure": {"cell": {"a": 4.365, "c": 31.413}, "sites": [["Y", "6c", 0, 0, 0.3969], ["Te", "3a", 0, 0, 0], ["Te", "6c", 0, 0, 0.2196]], "relaxed_in": "r²SCAN+rVV10", "starting_structure": "a calculated one from the Alexandria database"}, "values": {"host_band_gap_eV": 1.51, "stable_charges": [1, -1], "transition_levels": [{"charges": "+1/-1", "above_valence_band_eV": 0.73, "below_conduction_band_eV": 0.78}], "formation_energy_with_fermi_level_at_valence_band_top_eV": {"+1": 0.87, "-1": 2.34}, "formation_energy_with_fermi_level_in_mid_gap_eV": 1.58, "growth_for_these_energies": {"favours_the_defect": "most", "chemical_potentials_from_elements_at_0_K_eV": {"H": -0.71}, "in_equilibrium_with": ["H₂ gas at 1000 K and 1 bar"]}}, "ground_state": {"method": "r²SCAN+rVV10", "program": "our DFT code", "energy_above_hull_meV_per_atom": 74, "magnetic_order": "none"}, "notes_on_the_results": {"notes": ["Aligned by the mean electrostatic potential, HSE06's valence-band top lies 0.20 eV below r²SCAN+rVV10's, and its conduction-band bottom 0.10 eV above r²SCAN+rVV10's, whose gap is 1.22 eV with the supercell's settings. These values leave out spin–orbit coupling, which narrows the ground state's gap by 0.21 eV. Unless it is said below, a deep level stays put while those edges move, so its depth changes by that edge's shift.", "The level (+1/−1) takes more than one electron at once (negative U), and there the charge 0 lies 0.45 eV higher with its hole self-trapped (and its self-interaction taken out).", "At a charge of +1, it has 1 Te at 1.72 Å. At a charge of −1, it has 3 Y at 2.25 Å.", "The following capture's numbers are only for information, and aren't settled, since one of its two states is never stable. At a charge of 0 the defect can capture an electron from the conduction-band bottom, which frees 1.23 eV. The atoms then move, by 5.9 amu^½ Å in mass-weighted distance, and give 0.82 eV to phonons, so the emission peaks at 0.41 eV. Of that relaxation, 0.08 eV is the correction for the cell's size, mostly for the ions' polarisation beyond it. The motion and its forces are only those within the cell. By the forces that set off that motion, the phonons' mean energy is 53 meV, and so the Huang–Rhys factor is 15. That makes the band 0.49 eV wide at half its height in the cold, and 0.56 eV at 300 K. The two states' parabolas cross 0.05 eV up, which is the classical barrier to capture without light. Any error in HSE06's gap passes into these energies. This capture is at the level (0/−1), 0.28 eV above the valence-band top and 1.23 eV below the conduction-band bottom. That isn't among the levels above, since the state at a charge of 0 misses being stable by 0.45 eV where it comes nearest. In that state the hole traps itself. 26% of its orbital is on one Te, with 32% in all on three Y and 10% on one H nearby. The Te's 3 bonds to Y, of 2.93 to 2.97 Å, lengthen by 0.08 Å. Farther out, one H at 2.97 Å moves most, by 0.80 Å inwards.", "With the Fermi level at the valence-band top, the formation energy is 2.06 eV at a charge of 0. By these runs that charge is never stable.", "The remaining notes are on the crystal's structure and ground state.", "The crystal lies 74 meV per atom above another structure of this formula, one from the Materials Project in space group Fddd."]}, "run_times": {"this_property": ["Our DFT code, r²SCAN single point, 2 runs (5 atoms): 5 s (64 k-points) and 9 s (338 k-points) on 4 vCPUs (Intel Xeon).", "Our DFT code, r²SCAN single point with band energies, 4 runs (5 atoms): from 7 s (64 k-points, bands at 19 k-points) to 9 s (64 k-points, bands at 49 k-points) on 4 vCPUs (Intel Xeon), summing to 31 s.", "Our DFT code, HSE06 single point with band energies (5 atoms, 100 k-points, bands at 4 k-points): 80 s on 16 vCPUs (Intel Xeon).", "Our DFT code, r²SCAN DFPT Γ-point phonons, permittivity and Born charges with their ground state (5 atoms, 100 k-points, 500-point k-mesh for the density and further k-points of its own for the field's response): 71 s on 16 vCPUs (Intel Xeon).", "pydefect, finite-size charge corrections, 19 runs: 2 to 3 s each on 4 vCPUs (AMD EPYC), summing to 48 s.", "Its runs, timed or not, include those on the perfect crystal, and any on an element, but not those behind its hull of competing phases."]}}